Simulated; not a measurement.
{"formula": "Ba2ZnTaO6", "space_group": "Fm-3m", "property": "electric field gradients and quadrupole couplings", "method": {"name": "r²SCAN", "program": "dft", "known_error": "In our tests on 74 crystals, none a known magnet or with a U, 83 quadrupole couplings lay typically 10% from the measured ones, but small ones can be far off, and in four salts with nearly degenerate d orbitals Fe's Mössbauer splittings were mostly 1.6 to 3 times too large."}, "notes": ["The gradients are for atoms at rest. Vzz is the tensor's principal value of largest size. A coupling is the size of eQVzz/h, for the isotope's tabulated quadrupole moment Q (Stone, IAEA, INDC(NDS)-0833, 2021).", "Spin–orbit coupling is left out, which can move the gradients at and beside Ta. In our tests it moved some heavy elements' by next to nothing, and Bi's in Bi₂Se₃ by over half.", "The gradients are those of the magnetic state, whose order, uneven filling of the orbitals or slight distortion can give a site a gradient or an asymmetry that the structure's symmetry forbids. Where it makes a site's atoms differ, the largest is given. An NQR line leaves out the hyperfine field of that order, which would split it.", "The remaining notes are on the crystal's structure and ground state.", "r²SCAN can give a metal moments that are too large, or that the real one lacks, and can choose the wrong order."], "caution": "The crystal's structure or ground state is in some doubt; see the notes after the results.", "structure": {"cell": {"a": 8.163}, "sites": [["Ba", "8c", 0.25, 0.25, 0.25], ["Zn", "4a", 0, 0, 0], ["Ta", "4b", 0.5, 0.5, 0.5], ["O", "24e", 0.2567, 0, 0]], "relaxed_in": "r²SCAN", "starting_structure": "a calculated one from the Alexandria database"}, "values": {"sites": {"Ba": {"Vzz_1e21_V_per_m2": 0.0}, "Zn": {"Vzz_1e21_V_per_m2": 0.0}, "Ta": {"Vzz_1e21_V_per_m2": 0.0}, "O": {"Vzz_1e21_V_per_m2": 4.32, "asymmetry": 0.0, "Vzz_axis": "along ⟨100⟩ (along its bonds to Ta and Zn)", "isotope": "17O", "quadrupole_coupling_size_MHz": 2.67, "highest_NQR_line_MHz": 0.802}}}, "ground_state": {"method": "r²SCAN", "program": "dft", "energy_above_hull_meV_per_atom": 82, "magnetic_order": "ferromagnetic"}, "notes_on_the_results": {"notes": ["Among the atoms of O, Vzz lies along 3 different directions.", "By Löwdin's projections, O's p orbital along the axis of Vzz holds 1.61 electrons, and the two across it 1.68 each on average. These counts move charge from anions to cations, so they compare only between sites with like neighbours, and to about 0.03 electron. In our tests an imbalance of under 0.2 electron followed the gradient poorly.", "The remaining notes are on the crystal's structure and ground state.", "The crystal's carriers and moments are those of holes in its anions' p bands. A functional without exact exchange spreads such holes too far, and so can a hybrid on the same symmetric structure. A real crystal would probably trap them, on single anions or in bonds between two, and not be a magnetic metal.", "The moments vanish in a run with spin–orbit coupling, so the magnetic order that is given may exist only without it."]}, "run_times": {"this_property": ["r²SCAN single point with electric field gradients (10 atoms, 14×14×14 k-mesh, spin-polarised): 17 s on 16 vCPUs (AMD EPYC).", "r²SCAN single point with electric field gradients (10 atoms, 11×11×11 k-mesh, spin-polarised): 37 s on 4 vCPUs (AMD EPYC).", "r²SCAN single point (10 atoms, 9×9×9 k-mesh, spin-polarised): 24 s on 4 vCPUs (AMD EPYC).", "Together these used 8.6 vCPU-minutes."]}}